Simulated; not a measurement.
{"film": "amorphous Ga–Zn oxide (Ga:Zn = 5:1)", "defect": "one added H", "method": "Plane-wave PAW DFT in VASP 6.6.1, with the potentials In_d, Ga_d_GW, Zn, O and H, at 450 eV, in a periodic amorphous cell of about 72 metal atoms, made self-consistent at the one k-point (¼, ¼, ¼). Each run begins with a rough one in PBEsol, which in a charged cell gives a BRMIX warning, as it starts from neutral atoms. Every run is a single point at a structure that r²SCAN relaxed in our DFT code, in a cell that a learned potential had quenched. A defect's structure is a minimum from a search about one site. It needn't be the lowest there, nor its charge the stable one. The cell has one defect for about 100 O, and a uniform background cancels any charge. Its O are matched to the perfect film's by the least movement, which also names any vacant site, and a distance from the defect is from the nearest of that site and its H. r²SCAN and LAK are meta-GGAs, and HSE06 is a screened hybrid. A quadrupole coupling, as NMR sees it, is C_Q = eQV_zz/h, where V_zz is the largest principal value in size of the electric field gradient at the nucleus, with the atoms at rest and no spin. η is that tensor's asymmetry, from 0 to 1, and near 1 the sign of C_Q means little. Q is 2.85783 for ²H, −25.58 for ¹⁷O, 772 for ¹¹⁵In, 107 for ⁷¹Ga and 122 for ⁶⁷Zn, in mb (Pyykkö, Mol. Phys. 116, 1328, 2018), the last good to 8%. The cores are frozen, so their polarisation is left out. The atoms described are any H, any hydroxyl's O, the nearest metal to any H on metal and, where electrons are trapped, the nearby metal or pair of metals whose spheres gain most s electrons in r²SCAN. Beside an H, those must also match the metals that hold the electrons in our DFT code. If that leaves no O or no metal, the most changed one is added, which is that within 4 Å whose 1s level the defect moves most, up or down. In, Ga and Zn count as bonded to O within 2.65, 2.35 and 2.5 Å, and to H within 2.45, 2.2 and 2.25, and H to O within 1.3.", "film's_making": "The film is modelled by 8 cubic, periodic and stoichiometric cells of 174 atoms, with no surface and no hydrogen of their own. A learned potential cooled each from a melt, at 10 K/ps from 1,900 to 700 K, at no pressure. r²SCAN relaxed the cells to zero pressure, though a cube keeps a shear stress of about 1 GPa, and aged them: it put a vacancy (neutral, and +2) or a proton at each O, or a hydride beside each metal atom, relaxed, undid that and relaxed again, and kept any form that was over 0.04 eV lower with no O–O or metal–metal bond. A wider search can still find lower ones. A sputtered or ALD film isn't made so, and its structure may differ.", "known_errors": "Against PySCF's r²SCAN with all electrons in 11 small molecules, the gradients at In, Ga and Zn were on average 10 to 12% too small with the usual potentials, and 2 to 4% with semicore ones, which free the next s and p shells. With either they were about 4% too small at O, and 3% too large at H. In four cells of amorphous InGaZnO₄, semicore potentials raised In's by 10%, Ga's by 9% and Zn's by 4%. No value here is corrected for that. In five defects' cells with the usual potentials, a cutoff of 600 eV or four k-points moved an element's in r²SCAN by under 1% on average. No larger cell was tried, and no second code has repeated a film.", "lab_check": "Against seven measured couplings of Zn, Ga and O in crystalline oxides and hydroxides, r²SCAN's median miss was 20%, which misses our bar of 15%, LAK's 20% and HSE06's 18%. r²SCAN's were 20 to 26% too small at three Ga, 43% at the one Zn, and up to 17% too large at three O. With semicore potentials, which we tried afterwards, its median miss was 18%. We found none at In or H, or in a film.", "series": "Quadrupole couplings: added H atoms in amorphous Ga–Zn oxide (Ga:Zn = 5:1)", "cell": {"name": "cell 2, site 131", "atoms_with_no_defect": "Ga60 Zn12 O102", "side_Å": 12.89, "film's_density_g/cm³": 5.2}, "charge": "−1", "hydrogen_is": "H on metal", "atoms_within_4_Å_of_the_defect_or_described_below,_by_their_numbers_in_this_cell,_xyz_in_Å": "H 174: 0.00 0.00 0.00; Ga 50: 1.04 -1.32 0.01; Ga 44: 0.49 0.86 1.70; O 131: 1.93 -0.37 1.38; O 116: -0.10 1.92 -1.53; O 122: -1.36 1.51 1.42; O 130: -0.40 -2.32 0.85; Ga 9: -1.56 1.98 -0.37; O 125: 1.98 -0.99 -1.68; O 139: 1.30 2.37 0.79; O 78: -0.61 -1.30 -2.50; Zn 68: -0.89 0.65 -2.73; Ga 35: 1.60 2.41 -1.01; O 87: -0.09 -0.35 3.14; O 100: -2.58 0.97 -1.60; Ga 3: -0.48 -2.05 2.65; O 83: -3.04 -1.81 -0.12; O 119: 1.92 -3.09 0.09; Ga 52: 1.11 -1.64 -3.19; Zn 62: -1.86 -3.28 -0.24; Ga 40: -3.37 -0.70 -1.58; O 118: 3.25 1.59 -1.39; Ga 15: 3.68 -0.21 -1.23; O 98: 0.90 1.97 3.26", "about_this_form": ["This form came from a search for H on metal, which usually isn't the lowest at this charge: in r²SCAN a hydroxyl beside a metal–metal bond is often lower."], "nuclei": [{"nucleus": "²H of atom 174", "is": "an H on metal", "neighbours_(and_how_many_O_each_metal_has)": "Ga at 1.68 Å (4 O), Ga at 1.97 Å (5 O); nearest O at 2.40 and 2.46 Å", "C_Q_MHz": {"r²SCAN": 0.047, "LAK": 0.049, "HSE06": 0.048}, "η": {"r²SCAN": 0.6, "LAK": 0.58, "HSE06": 0.62}}, {"nucleus": "¹⁷O of atom 131", "is": "the most changed O within 4 Å", "neighbours_(and_how_many_O_each_metal_has)": "Ga at 1.88 Å (4 O), Ga at 1.92 Å (5 O), Zn at 1.93 Å (5 O)", "from_the_defect_Å": 2.4, "in_the_perfect_film": "Ga at 1.84 Å (4 O), Ga at 1.89 Å (5 O), Zn at 2.07 Å (4 O)", "moved_from_there_Å": 0.32, "in_the_perfect_film_in_r²SCAN": {"C_Q_MHz": 5.29, "η": 0.07}, "C_Q_MHz": {"r²SCAN": 4.78, "LAK": 4.5, "HSE06": 4.93}, "η": {"r²SCAN": 0.04, "LAK": 0.03, "HSE06": 0.05}}, {"nucleus": "⁷¹Ga of atom 50", "is": "the nearest metal to an H on metal", "neighbours": "O at 1.88, 1.94, 1.97 and 1.98 Å; H at 1.68 Å; nearest metal Ga at 2.81 Å", "from_the_defect_Å": 1.68, "in_the_perfect_film": "O at 1.83, 1.84, 1.87 and 1.88 Å; nearest metal Ga at 3.00 Å", "moved_from_there_Å": 0.23, "in_the_perfect_film_in_r²SCAN": {"C_Q_MHz": 20.0, "η": 0.41}, "C_Q_MHz": {"r²SCAN": -10.2, "LAK": -10.4, "HSE06": -10.3}, "η": {"r²SCAN": 0.75, "LAK": 0.76, "HSE06": 0.73}}], "other_atoms_within_4_Å": {"columns": "the atom (and its neighbours), its distance from the defect in Å, C_Q in MHz in the perfect film in r²SCAN, the same here in r²SCAN, LAK and HSE06, and η here in r²SCAN", "rows": ["Ga 44 (5 O and 1 H, was 5 O) 1.97 14.3 12.8 12.8 13.0 0.39", "O 116 (Ga2Zn) 2.46 4.85 5.86 5.54 6.00 0.32", "O 122 (Ga3) 2.48 6.28 6.07 5.61 6.29 0.52", "O 130 (Ga3Zn, was Ga2Zn) 2.50 -4.87 3.64 3.46 3.71 0.84", "Ga 9 (4 O) 2.55 14.6 -14.4 -14.3 -14.9 0.74", "O 125 (Ga3) 2.78 6.31 6.17 5.86 6.32 0.46", "O 139 (Ga3) 2.81 4.38 4.83 4.42 5.08 0.65", "O 78 (Ga2Zn) 2.88 2.95 3.38 3.17 3.49 0.20", "Zn 68 (4 O) 2.94 -24.8 -23.7 -23.8 -24.7 0.85", "Ga 35 (4 O) 3.07 20.5 26.9 26.8 27.6 0.50", "O 87 (Ga3) 3.16 4.68 4.66 4.39 4.82 0.72", "O 100 (Ga2Zn2) 3.18 -4.60 -4.50 -4.30 -4.66 0.24", "Ga 3 (4 O) 3.39 11.9 -15.9 -15.8 -16.6 0.67", "O 83 (Ga2Zn) 3.54 5.41 5.37 5.01 5.53 0.15", "O 119 (Ga3) 3.64 5.10 4.56 4.22 4.80 0.42", "Ga 52 (4 O) 3.76 14.0 -14.6 -14.6 -15.1 0.86", "Zn 62 (4 O) 3.78 40.3 38.4 39.1 38.7 0.83", "Ga 40 (4 O) 3.79 14.2 14.0 14.1 14.4 0.46", "O 118 (Ga3) 3.88 5.67 5.60 5.14 5.84 0.13", "Ga 15 (4 O) 3.89 -20.9 -20.8 -20.9 -21.6 0.43", "O 98 (Ga4) 3.92 3.06 3.44 3.22 3.60 0.38"]}, "run_times": ["r²SCAN ground state, with core levels and field gradients, in VASP, 2 runs (174 to 175 atoms): 493 to 1,147 s each on 16 vCPUs (AMD EPYC, Intel Xeon).", "LAK ground state, with core levels and field gradients, in VASP (175 atoms): 699 s on 16 vCPUs (AMD EPYC).", "HSE06 ground state, with core levels and field gradients, in VASP (175 atoms): 3,826 s on 16 vCPUs (Intel Xeon)."]}